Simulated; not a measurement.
{"material": "amorphous Si₈₉La₁₁ oxynitride with 6% N", "family": "silicate glasses and oxynitrides", "design": {"base": "Si", "second": "La", "second_percent": 11, "third": null, "third_percent": 0, "fourth": null, "fourth_percent": 0, "nitrogen": 6}, "nominal_atomic_percent": {"La": 3.81, "N": 3.92, "O": 61.46, "Si": 30.81}, "method": "One cell of this glass, which learned potentials quenched from the melt and DFT then relaxed. One cell's values scatter about the glass's. Springs kept the hot anions from pairing. So fast a quench leaves more disorder than a real glass has, and the composition may really crystallise or unmix. VASP then calculated the cells in r²SCAN+rVV10 at one k-point, without spin. A cell counts as relaxed if no force is over 0.15 eV/Å. A learned potential proposes how the ions follow a strain or a field, and directions in which it slides are pinned. That can leave one cell's modulus a fifth too high. The moduli are Voigt's averages, an upper bound. Neighbours are counted within 1.32 times the cation's usual distance to its three nearest anions, and their means are over the cations. The mean bond length averages each kind of bond's median. The formation energy is from the elements' crystals and molecules, whose runs had their own cutoff and k-meshes, with no correction. The electrons' responses are plain r²SCAN's. The spectrum is of independent electrons on a finer mesh, with the empty bands raised by HSE06's shift. Tauc's line is fitted where α is 30,000 to 200,000 per cm, and no gap is given where it ends well below the cells' lowest transitions. The index is at 633 nm, from ε∞ in a finite field, with that spectrum's dispersion.", "check_against_measurements": {"summary": "Against measurements on dense films and bulk glasses of oxides and oxynitrides, this method's mean error, and its root-mean-square error in a change, were: density 1% low and 5% (45 cases); Young's modulus 18% low and 21% (29 cases); index 1% high and 3% (34 cases); dielectric constant κ 3% low and 37% (76 cases); Tauc gap 13% low and 23% (31 cases, and 1 with no value). Over amorphous materials of all sorts, they were 1% high and 2% for 50 bond lengths, and 1% high and 13% for 53 coordination numbers. No formation energy or thermal conductivity was compared.", "properties": {"density": {"bar": "met", "least_change_taken_as_resolved": "12%"}, "Young's modulus": {"bar": "missed, with an error in a change of 21% (23% among films), against a bar of 11% and 64% for predicting no change", "least_change_taken_as_resolved": "26%"}, "refractive index": {"bar": "missed, with an error in a change of 4.1% among films, against a bar of 3.5% and 19% for predicting no change", "least_change_taken_as_resolved": "7%"}, "dielectric constant κ": {"bar": "missed, with an error in a change of 37% (45% among films), against a bar of 15% and 90% for predicting no change", "least_change_taken_as_resolved": "45%"}, "Tauc gap": {"bar": "missed, with an error in a change of 23%, against a bar of 9% and 39% for predicting no change", "least_change_taken_as_resolved": "26%"}, "mean bond length": {"bar": "missed, with an error in a change of 2.7% among films, against a bar of 2% and 22% for predicting no change", "least_change_taken_as_resolved": "4%"}, "mean coordination number": {"bar": "missed, with an error in a change of 13% (15% among films), against a bar of 10% and 69% for predicting no change", "least_change_taken_as_resolved": "17%"}}}, "atoms_in_the_cell": {"La": 4, "N": 4, "O": 62, "Si": 31}, "density_g_per_cm3": 2.933, "youngs_modulus_gpa": 84.393, "mean_coordination": 4.229, "mean_bond_length_angstrom": 1.768, "formation_energy_ev_per_atom": -2.925, "static_dielectric_constant": 6.294, "refractive_index": 1.597, "tauc_gap_ev": 6.368, "bulk_modulus_gpa": 57.585, "shear_modulus_gpa": 33.603, "electronic_dielectric_constant": 2.518, "hse06_gap_between_levels_at_gamma_ev": 5.046, "failures": [], "structure_from_the_learned_potential": {"cubic_cell_side_angstrom": 11.217, "positions_angstrom": {"La": [[4.166, 8.534, 6.067], [5.815, 3.356, 1.341], [4.968, 0.636, 8.011], [8.538, 9.157, 4.509]], "N": [[6.847, 10.905, 3.188], [6.415, 9.875, 10.502], [4.683, 10.204, 1.465], [11.034, 3.132, 3.779]], "O": [[1.082, 5.447, 2.791], [9.449, 4.771, 10.499], [11.087, 0.518, 0.868], [7.616, 6.78, 3.216], [3.122, 6.284, 9.699], [3.369, 0.092, 10.356], [9.465, 0.927, 7.694], [0.895, 10.153, 2.68], [6.452, 8.103, 1.314], [5.093, 3.484, 3.389], [9.191, 5.973, 8.1], [10.687, 9.087, 0.787], [2.836, 6.703, 1.186], [8.605, 1.913, 3.006], [6.682, 4.377, 7.097], [4.631, 6.12, 7.403], [3.57, 5.722, 3.594], [10.792, 8.71, 4.406], [7.495, 0.865, 9.557], [8.841, 6.413, 5.366], [2.118, 9.778, 4.903], [9.45, 10.611, 2.593], [5.515, 1.106, 0.081], [2.566, 7.608, 7.389], [7.124, 1.766, 6.929], [8.289, 4.266, 3.998], [2.457, 3.42, 4.051], [6.265, 5.908, 5.203], [11.039, 3.948, 8.487], [1.95, 7.785, 3.419], [4.317, 8.211, 10.865], [5.212, 9.043, 4.085], [8.707, 6.726, 0.892], [4.007, 0.165, 3.692], [1.723, 1.121, 4.849], [11.186, 6.485, 0.348], [10.24, 7.992, 9.692], [1.176, 3.2, 1.418], [3.261, 1.471, 1.372], [8.475, 11.079, 5.529], [10.103, 4.554, 1.774], [2.916, 1.397, 8.135], [11.17, 5.639, 6.419], [9.756, 10.91, 10.015], [8.414, 3.31, 8.658], [7.583, 7.751, 9.11], [2.167, 4.97, 7.702], [1.605, 8.237, 10.646], [3.725, 3.988, 0.908], [0.874, 0.519, 9.614], [6.458, 5.435, 1.177], [5.529, 9.274, 7.954], [8.004, 10.012, 8.227], [3.86, 10.976, 6.19], [9.656, 8.048, 7.122], [10.196, 2.29, 10.316], [5.683, 2.711, 8.856], [0.933, 3.181, 6.257], [2.277, 2.553, 10.422], [7.925, 0.65, 0.865], [4.296, 4.228, 5.715], [9.265, 2.423, 5.56]], "Si": [[2.953, 7.331, 10.92], [8.117, 0.43, 2.486], [1.214, 2.665, 4.763], [6.962, 3.068, 8.006], [6.78, 9.164, 8.94], [6.874, 0.262, 10.929], [10.846, 10.39, 1.729], [2.92, 0.015, 4.894], [5.447, 5.113, 6.404], [7.703, 5.708, 4.44], [1.044, 9.052, 3.889], [9.784, 3.601, 9.44], [5.437, 9.028, 0.466], [3.885, 4.19, 4.13], [0.728, 4.43, 7.243], [4.097, 0.336, 0.59], [2.336, 1.185, 9.575], [3.067, 6.267, 8.071], [0.036, 7.992, 10.963], [7.242, 6.724, 1.6], [0.307, 4.088, 2.434], [2.379, 6.4, 2.71], [2.611, 2.884, 0.75], [10.813, 0.822, 10.527], [8.748, 0.077, 8.841], [9.125, 7.533, 8.64], [5.245, 10.385, 3.178], [9.318, 2.955, 4.037], [9.812, 6.451, 6.653], [9.839, 5.616, 0.581], [8.571, 1.206, 6.345]]}}, "structure_relaxed_by_dft": {"cubic_cell_side_angstrom": 11.188, "positions_angstrom": {"La": [[4.11, 8.507, 6.077], [5.489, 3.585, 0.782], [4.961, 0.629, 8.048], [8.555, 9.143, 4.549]], "N": [[6.866, 10.812, 3.208], [6.398, 9.884, 10.506], [4.646, 10.192, 1.501], [11.009, 3.164, 3.828]], "O": [[1.119, 5.427, 2.748], [9.488, 4.715, 10.516], [11.101, 0.476, 0.861], [7.664, 6.765, 3.173], [3.234, 6.246, 9.68], [3.364, 0.084, 10.36], [9.425, 0.938, 7.731], [0.93, 10.109, 2.702], [6.456, 8.143, 1.353], [5.047, 3.477, 2.996], [9.18, 5.964, 8.083], [10.721, 9.033, 0.796], [2.867, 6.765, 1.192], [8.658, 1.85, 3.086], [6.646, 4.367, 7.105], [4.569, 6.039, 7.26], [3.607, 5.687, 3.55], [10.8, 8.664, 4.44], [7.456, 0.904, 9.583], [8.853, 6.417, 5.34], [2.141, 9.761, 4.931], [9.453, 10.547, 2.603], [5.5, 1.11, 0.161], [2.532, 7.569, 7.419], [7.069, 1.779, 7.002], [8.286, 4.243, 4.017], [2.483, 3.379, 3.961], [6.295, 5.896, 5.158], [11.008, 3.911, 8.452], [1.986, 7.743, 3.471], [4.35, 8.214, 10.824], [5.162, 9.01, 4.107], [8.715, 6.777, 0.819], [4.019, 0.194, 3.696], [1.732, 1.117, 4.857], [0.019, 6.455, 0.321], [10.237, 7.98, 9.656], [0.971, 3.131, 1.409], [3.197, 1.539, 1.332], [8.431, 11.087, 5.554], [10.025, 4.651, 1.858], [2.9, 1.347, 8.131], [11.171, 5.632, 6.411], [9.661, 10.824, 10.036], [8.385, 3.328, 8.694], [7.566, 7.745, 9.11], [2.173, 4.921, 7.737], [1.644, 8.205, 10.55], [3.353, 4.098, 0.714], [0.834, 0.312, 9.547], [6.469, 5.506, 1.09], [5.47, 9.221, 7.982], [7.906, 10.028, 8.2], [3.897, 10.965, 6.195], [9.621, 8.053, 7.102], [10.198, 2.212, 10.259], [5.677, 2.795, 8.995], [1.001, 3.179, 6.239], [2.018, 2.416, 10.374], [7.941, 0.658, 0.906], [4.445, 4.076, 5.512], [9.223, 2.464, 5.636]], "Si": [[2.995, 7.323, 10.871], [8.12, 0.415, 2.521], [1.249, 2.67, 4.738], [6.929, 3.099, 8.065], [6.735, 9.145, 8.957], [6.869, 0.284, 10.964], [10.85, 10.335, 1.744], [2.942, 0.032, 4.905], [5.452, 5.054, 6.296], [7.732, 5.7, 4.4], [1.078, 9.015, 3.917], [9.788, 3.556, 9.439], [5.426, 9.042, 0.497], [3.945, 4.111, 3.938], [0.742, 4.407, 7.231], [4.062, 0.362, 0.641], [2.259, 1.06, 9.535], [3.075, 6.22, 8.055], [0.081, 7.963, 10.909], [7.269, 6.767, 1.567], [0.252, 4.106, 2.464], [2.41, 6.387, 2.697], [2.378, 2.854, 0.695], [10.782, 0.733, 10.488], [8.682, 0.082, 8.856], [9.105, 7.523, 8.624], [5.25, 10.355, 3.204], [9.307, 2.942, 4.093], [9.81, 6.45, 6.636], [9.837, 5.633, 0.587], [8.526, 1.232, 6.39]]}}, "run_times": ["melt and quench on the learned potential PET-MAD-S 1.6 (with VASP's single points, to correct its pressure), 6 runs (101 atoms): 3,237 to 3,638 s each on 4 vCPUs (Intel Xeon).", "r²SCAN+rVV10 relaxation in VASP, 6 runs (101 atoms): 338 to 3,074 s each on 16 vCPUs (AMD EPYC, Intel Xeon).", "r²SCAN response to a field in VASP, 4 runs (101 atoms): 964 to 1,842 s each on 16 vCPUs (AMD EPYC, Intel Xeon).", "r²SCAN response to a field in VASP (again, by damped steps, as the Born charges had missed their sum rule) (101 atoms): 2,418 s on 16 vCPUs (AMD EPYC).", "r²SCAN+rVV10 force constants in VASP, 4 runs (101 atoms): 484 to 1,124 s each on 16 vCPUs (AMD EPYC).", "r²SCAN+rVV10 elastic constants in VASP, 6 runs (101 atoms): 794 to 1,490 s each on 16 vCPUs (AMD EPYC, Intel Xeon).", "HSE06 levels in VASP, 4 runs (101 atoms): 218 to 329 s each on 16 vCPUs (AMD EPYC).", "r²SCAN optical spectrum in VASP, 4 runs (101 atoms): 666 to 791 s each on 16 vCPUs (AMD EPYC, Intel Xeon)."]}